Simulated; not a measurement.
{"formula": "NiCu", "space_group": "Pmmn", "property": "optical response and colour of a metal", "method": {"name": "r²SCAN", "program": "dft", "known_error": "In our tests on 21 metals, its reflectance near 633 nm missed the measured one by 4 percentage points in the median, but by 19 to 28 in copper, TiN and AuAl₂, and in an earlier test by 38 in VN."}, "notes": ["The spectrum is that of independent particles, without local fields or spin–orbit coupling. The free electrons' damping isn't calculated, but taken as 0.1 eV. The transitions between bands are smeared by 0.1 eV, and their lifetimes, which would smooth peaks and dips, are left out.", "A reflectance is a flat surface's at normal incidence, and the colour is that of its mirror reflection in daylight. They and ε are means over polarisations. The film is free-standing and has that mean ε, and the sunlight is AM1.5G. The sphere is far smaller than the wavelength, and a value for a range is a mean over photon energy.", "r²SCAN puts the filled d bands of Cu too high, so any transitions from them begin too low, in a true metal by some tenths of an eV. These are the figures of the magnetic order that is given, and can change much with that order. The plasma energy and colour can be far off if the moments are false.", "The lowest plasmon is taken as the first energy at which ε₁ rises through zero with an ε₂ under 2, or under 5 if that zero is sharp.", "The remaining notes are on the crystal's structure and ground state.", "r²SCAN can give a metal moments that are too large, or that the real one lacks, and can choose the wrong order."], "caution": "The crystal's structure or ground state is in some doubt; see the notes after the results.", "structure": {"origin_choice": 2, "cell": {"a": 2.483, "b": 4.08, "c": 4.314}, "sites": [["Ni", "2a", 0.25, 0.25, 0.0724], ["Cu", "2b", 0.25, 0.75, 0.4207]], "relaxed_in": "r²SCAN", "starting_structure": "a calculated one from the Alexandria database"}, "values": {"unscreened_plasma_energy_of_free_electrons_eV": 5.71, "least_unscreened_plasma_energy_over_polarisations_eV": 5.39, "polarisation_of_plasmon_and_onset": "along a", "lowest_plasmon_eV": null, "interband_onset_eV": null, "reflectance_percent": {"450 nm": 60, "550 nm": 63, "633 nm": 65, "650 nm": 66}, "permittivity_at_633_nm": {"ε1": -10, "ε2": 19}, "interband_ε2": {"0.5 eV": 60, "0.75 eV": 46, "1 eV": 37, "1.25 eV": 31, "1.5 eV": 26, "2 eV": 18, "3 eV": 10, "5 eV": 5.3}, "plasmonic_quality_−ε1/ε2_at_633_nm": 0.53, "colour_CIELAB": {"L*": 84, "a*": 1, "b*": 3, "C*": 3}, "sunlight_absorbed_by_an_opaque_piece_percent": 31, "daylight_through_a_10_nm_film_percent": 24, "width_of_hyperbolic_range_eV": 0.0, "absorption_of_a_small_sphere_in_water_um2_per_um3": {"400 to 700 nm": 18, "700 to 1350 nm": 4.1}, "mean_interband_ε2_from_800_to_2500_nm": 38}, "ground_state": {"method": "r²SCAN", "program": "dft", "energy_above_hull_meV_per_atom": 62, "magnetic_order": "ferromagnetic", "kind_of_order_is_decided_in_this_method": false}, "notes_on_the_results": {"notes": ["The DFT code found the electrons' ground state again for the spectrum, with its own PAW datasets, at the structure that an earlier build had relaxed. The spectrum's ε₁ includes, at each photon energy, the part from the empty bands above those that are summed, and from the atoms' cores where their datasets allow that.", "The free electrons' plasma energy is 5.71 eV (6.2 along a, 5.5 along b and 5.4 along c). The plasmon is given for light polarised along a, where the crystal conducts best. That polarisation's ε₁ first rises through zero at 4.92 eV, but with an ε₂ of 4.8 that is too damped to count as a plasmon. With such a loss a zero counts only if its width is under a fifth of its energy, and this one's width is 1.22 eV. That polarisation has no plasmon up to 24 eV.", "Up to 8 eV, the mean ε₂ of the transitions between bands has a local peak of 8.6 at 5.6 eV. For light polarised along a, the ε₂ of the transitions between bands is already over 1 at 0.3 eV, the lowest energy that is looked at, so no onset is given.", "Between 0.5 and 5 eV, a small sphere of it in water absorbs with its most prominent peak at 4.54 eV, where its cross-section for each volume is 85 μm² per μm³ and ε is −1.4 + 4.7i for the polarisation that absorbs most. The sphere's plasmon needs ε₁ near −3.5 and a small ε₂.", "From 5.28 eV to 5.53 eV, ε₁ is negative for one polarisation and positive for another, and that is the widest of several such stretches. But to count as hyperbolic it has to be larger in size than ε₂ in both, and no such range is 0.05 eV wide. Within that stretch it comes nearest at 5.48 eV, where ε is −0.49 + 7.3i along a, 0.58 + 8.0i along b and −0.17 + 8.9i along c.", "The remaining notes are on the crystal's structure and ground state.", "Another structure of this formula, one from the Materials Project in space group R-3m, lies 23 meV per atom below the crystal.", "The magnetic order is undecided, since the lowest states are too close to rank with confidence."]}, "run_times": {"this_property": ["r²SCAN single point with independent-particle optics (4 atoms, 4,800 k-points, 26 empty bands, k·p interpolation between 2,400 of the k-points, spin-polarised): 41 s on 16 vCPUs (Intel Xeon)."]}}